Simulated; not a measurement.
{"formula": "Ba3CaGe2O8", "space_group": "P-3m1", "property": "relaxed structure and formation energy", "method": {"name": "r²SCAN", "program": "dft", "known_error": "On oxides and halides in our tests, it missed measured formation enthalpies by 0.07 eV per atom and volumes by 1% on average. Its competing phases and elements may have used any of our builds. Put on one zero, their energies agreed within 0.13 meV per atom in nine of ten, but about one magnetic run in fifty ended in another state."}, "notes": ["The hull is built from a list of measured and predicted phases of these elements, in the same method. Most of those were relaxed by a learned potential and then loosely by DFT, which in a few left the potential's cell as it was.", "A label such as Ba1 counts that element's sites, in the structure's order.", "The formation energy is relative to bcc Ba, fcc Ca, diamond Ge and O₂ molecules.", "Our list of phases has no other structure of this formula, so none was compared.", "The gap in r²SCAN is typically 20 to 30% too narrow, by our tests."], "caution": "Some of these results are doubtful; see the notes after them.", "values": {"formation_energy_eV_per_atom": -2.747, "energy_above_hull_meV_per_atom": 0, "cohesive_energy_eV_per_atom": 5.51, "band_gap_eV": 5.04, "gap_is_direct": false, "least_direct_gap_eV": 5.07, "density_g_per_cm3": 5.34, "volume_Å3_per_atom": 16.11, "magnetic_order": "none", "dimensions_of_bonding": 3, "is_polar": false, "nearest_neighbours_Å": {"Ge–O": 1.72, "Ca–O": 2.29, "Ba–O": 2.43}, "neighbours": {"Ba1": "12 O (6 at 2.91 and 6 at 3.41 Å)", "Ba2": "10 O (1 at 2.43, 6 at 2.96 and 3 at 3.09 Å)", "Ca": "6 O at 2.29 Å [CaO₆ octahedron, angles 85 to 95°]", "Ge": "4 O (1 at 1.72 and 3 at 1.77 Å) [GeO₄ tetrahedron, angles 105 to 113°]", "O1": "1 Ge at 1.72 Å and 4 Ba (1 at 2.43 and 3 at 3.41 Å)", "O2": "1 Ge at 1.77 Å, 1 Ca at 2.29 Å and 4 Ba (1 at 2.91, 2 at 2.96 and 1 at 3.09 Å)"}, "shortest_distances_of_other_pairs_Å": {"Ba–Ge": 3.34, "Ba–Ca": 3.61}, "lowest_mixture_of_other_formulas": [{"formula": "Ba2GeO4", "space_group": "P2_1/c", "share_of_atoms": 0.75, "formation_energy_eV_per_atom": -2.717, "structure_is_from": "the Materials Project"}, {"formula": "Ca2GeO4", "space_group": "Pnma", "share_of_atoms": 0.25, "formation_energy_eV_per_atom": -2.803, "structure_is_from": "the Materials Project"}], "energy_above_that_mixture_meV_per_atom": -8}, "structure": {"cell": {"a": 5.895, "c": 7.492}, "sites": [["Ba", "1a", 0, 0, 0], ["Ba", "2d", "1/3", "2/3", 0.3403], ["Ca", "1b", 0, 0, 0.5], ["Ge", "2d", "1/3", "2/3", 0.7861], ["O", "2d", "1/3", "2/3", 0.0158], ["O", "6i", 0.1744, 0.8256, 0.692]], "relaxed_in": "r²SCAN", "before_relaxation": {"source": "a calculated one from the Alexandria database", "space_group": "P-3m1", "cell": {"a": 5.976, "c": 7.585}, "sites": [["Ba", "1a", 0, 0, 0], ["Ba", "2d", "1/3", "2/3", 0.3389], ["Ca", "1b", 0, 0, 0.5], ["Ge", "2d", "1/3", "2/3", 0.7837], ["O", "2d", "1/3", "2/3", 0.013], ["O", "6i", 0.1743, 0.8257, 0.6907]]}}, "notes_on_the_results": {"notes": ["A learned potential took the relaxation's first steps, and DFT finished it. Its relaxation looked for no distortion of lower symmetry, except any that an order of spins or orbitals brings. A separate calculation of its harmonic phonons, in the same method, gave an imaginary mode. That may mean that the crystal would distort at 0 K. These values are for the structure as given.", "Through its 12 O, Ba1 shares faces with 6 Ba and 2 Ca, edges with 6 Ba and 6 Ge, and corners with 6 Ba. Through its 10 O, Ba2 shares faces with 6 Ba, 3 Ca and 1 Ge, edges with 3 Ge, and corners with 9 Ba and 1 Ge. Through its 6 O, Ca shares faces with 8 Ba, and corners with 6 Ge. Through its 4 O, Ge shares a face with 1 Ba, edges with 6 Ba, and corners with 1 Ba and 3 Ca.", "The relaxed crystal is itself among the listed phases, one from Alexandria.", "No moments survive from a start with parallel spins.", "The band gap is indirect, from K to Γ. The least direct gap lies at Γ."]}, "run_times": {"relaxation_and_ground_state": ["The learned potential PET-MAD, first guess at the structure, which DFT may not use (14 atoms): 17 s on 4 vCPUs (AMD EPYC).", "r²SCAN single point, 2 runs (14 atoms): 10 s (48 k-points, spin-polarised) and 13 s (240 k-points) on 4 vCPUs (AMD EPYC).", "r²SCAN relaxation (14 atoms, 48 k-points, 5 steps): 15 s on 4 vCPUs (AMD EPYC).", "r²SCAN single point with band energies, 2 runs (14 atoms, 48 k-points): 6 s (bands at 7 k-points) and 17 s (bands at 39 k-points) on 4 vCPUs (AMD EPYC).", "Together these used 5.2 vCPU-minutes."]}}